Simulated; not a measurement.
{"formula": "C15H12Br2N2O3", "space_group": "Cc", "property": "point defect", "of": {"defect": "Br vacancy", "site": ["Br", "4a", 0.0904, 0.2657, 0.5631]}, "method": {"name": "r²SCAN+rVV10 supercell at one k-point, searched from several starting structures in PBEsol, corrected for its size, and set against HSE06's band edges", "program": "VASP 6.6.1, with our DFT code for the band edges and the permittivity, our DFT code for the search for higher spins, and pydefect 0.10.1 for the correction", "known_error": "Seven anion vacancies' levels were 0.6 eV from measured ones on average; formation energies were 0.5 eV off for Schottky and Frenkel pairs, nearly all in halides, and a like calculation of neutral oxygen vacancies was 0.8 eV off."}, "notes": ["Charges from +3 to −1 were calculated, in a supercell of 136 atoms whose images lie 10.4 Å apart. There, at one mean-value k-point, away from Γ, VASP relaxed ten defect structures with PBEsol, and then, with r²SCAN+rVV10, the best at each charge that the defect held. A relaxation stops, often at its first step in the second functional, once it is predicted to gain under 4 meV more in the first or 8 meV in the second, and that gain is counted. One that runs out of steps may have up to 50 meV left. The size correction (after Kumagai and Oba) uses a static permittivity of 3.3 to 4.9 by axis.", "The remaining notes are on the crystal's structure and ground state.", "In a crystal of molecules, the gap in r²SCAN+rVV10 was typically 35 to 45% narrower than by G₀W₀ in our tests."], "caution": "Some of these results are doubtful; see the notes after them.", "structure": {"cell": {"a": 10.434, "b": 12.882, "c": 10.793, "beta": 94.83}, "sites": [["C", "4a", 0, 0.0243, 0], ["C", "4a", 0.0058, 0.1066, 0.0832], ["C", "4a", 0.0199, 0.2746, 0.2472], ["C", "4a", 0.1499, 0.3526, 0.8026], ["C", "4a", 0.159, 0.2643, 0.7308], ["C", "4a", 0.1933, 0.3483, 0.928], ["C", "4a", 0.2112, 0.1715, 0.7798], ["C", "4a", 0.2455, 0.2587, 0.981], ["C", "4a", 0.2547, 0.1694, 0.9079], ["C", "4a", 0.3034, 0.0744, 0.9658], ["C", "4a", 0.3543, 0.1817, 0.3686], ["C", "4a", 0.3984, 0.3662, 0.3418], ["C", "4a", 0.4019, 0.2815, 0.4232], ["C", "4a", 0.4452, 0.4626, 0.3792], ["C", "4a", 0.4552, 0.297, 0.5466], ["H", "4a", 0.0137, 0.3508, 0.2901], ["H", "4a", 0.0397, 0.0499, 0.531], ["H", "4a", 0.0529, 0.0959, 0.1754], ["H", "4a", 0.1205, 0.2526, 0.2431], ["H", "4a", 0.1064, 0.4226, 0.7625], ["H", "4a", 0.2531, 0.0299, 0.7626], ["H", "4a", 0.2774, 0.2542, 0.079], ["H", "4a", 0.3309, 0.0746, 0.0657], ["H", "4a", 0.3582, 0.3538, 0.2472], ["H", "4a", 0.3728, 0.1059, 0.5396], ["H", "4a", 0.4383, 0.4732, 0.8143], ["H", "4a", 0.4701, 0.2827, 0.8007], ["O", "4a", 0.2174, 0.0884, 0.7067], ["O", "4a", 0.3208, 0.1724, 0.2569], ["O", "4a", 0.4569, 0.2148, 0.6253], ["N", "4a", 0.3088, 0.0072, 0.397], ["N", "4a", 0.349, 0.0981, 0.4467], ["Br", "4a", 0.0904, 0.2657, 0.5631], ["Br", "4a", 0.1716, 0.4679, 0.027]], "relaxed_in": "r²SCAN+rVV10", "starting_structure": "a measured one from the Crystallography Open Database"}, "values": {"host_band_gap_eV": 3.19, "stable_charges": null, "transition_levels": [{"charges": "0/-1", "above_valence_band_eV": 2.71, "below_conduction_band_eV": 0.47}], "formation_energy_with_fermi_level_at_valence_band_top_eV": {"0": 1.68, "-1": 4.39}, "formation_energy_with_fermi_level_in_mid_gap_eV": 1.68, "growth_for_these_energies": {"chemical_potentials_from_elements_at_0_K_eV": {"Br": -0.74}, "in_equilibrium_with": ["the phases into which the crystal would decompose, in its place", "elemental C", "solid CO₂ from the Materials Project", "solid H₂O from the Materials Project", "solid NH₄Br from the Materials Project", "solid NH₄HCO₃ from the Materials Project"]}, "opposite_growth": {"chemical_potentials_from_elements_at_0_K_eV": {"Br": -0.62}, "in_equilibrium_with": ["the phases into which the crystal would decompose, in its place", "elemental C", "solid CO₂ from the Materials Project", "solid H₂O from the Materials Project", "solid NH₄Br from the Materials Project", "solid (H₃O)Br·3H₂O from the Materials Project"], "adds_to_formation_energy_eV": 0.12}, "unpaired_electrons": {"0": 1, "-1": 0}, "capture_of_a_carrier": {"charge_before": -1, "captures": "hole", "zero_phonon_line_eV": 2.71, "relaxation_energy_eV": 0.54, "mean_phonon_energy_meV": 106, "huang_rhys_factor": null, "classical_barrier_to_nonradiative_capture_eV": null, "emission_peak_if_radiative_eV": 2.17, "emission_width_at_300_K_eV": 0.57}}, "ground_state": {"method": "r²SCAN+rVV10", "program": "our DFT code", "energy_above_hull_meV_per_atom": 325, "magnetic_order": "none"}, "notes_on_the_results": {"notes": ["Aligned by the mean electrostatic potential, HSE06's valence-band top lies 0.37 eV below r²SCAN+rVV10's, and its conduction-band bottom 0.36 eV above r²SCAN+rVV10's, whose gap is 2.45 eV with the supercell's settings. Unless it is said below, a deep level stays put while those edges move, so its depth changes by that edge's shift.", "At a charge of 0, with one unpaired electron and 72% of the atoms' spin on one C, its nearest C (at first 1.89 Å away) moves by under 0.05 Å on average. At a charge of −1, its nearest C (at first 1.89 Å away) moves about 0.25 Å inwards.", "By these energies the crystal can't form from Br₂, H₂, N₂ and O₂ at 1000 K and 1 bar (−1.08 eV for Br, −0.71 eV for H, −1.03 eV for N and −1.10 eV for O), so, of the growths that its competing phases allow, the one that needs the least of those gases is taken, whether or not it is the best. These energies put the crystal 325 meV per atom above its competing phases of other formulas, so it is taken as level with them, which narrows the chemical potentials' range or fixes them.", "Where a closed shell's last filled and first empty orbitals lay close in energy and were at least partly localised, our DFT code relaxed it in r²SCAN+rVV10 both without spin and as a triplet. For the charge of +1, where they lay 0.06 eV apart, the triplet puts a hole into the valence band, and so isn't counted as a state of the defect; its total energy is 0.67 eV lower than the closed shell's. With the true, wider gap the defect might hold such a triplet, so the spin at +1 is unsure in r²SCAN+rVV10. For the charge of −1, where they lay 0.48 eV apart, the triplet puts an electron into the conduction band, and so isn't counted as a state of the defect; its total energy is 0.57 eV higher than the closed shell's. No state with opposed spins and no net moment was sought.", "For the charge of +1 the higher spin is passed over only for how its spread carriers are counted. With the true, wider gap the defect might hold them otherwise than in r²SCAN+rVV10, and that spin might then be the lower. So the energy at a charge of +1 turns on that, and isn't settled. That leaves the list of stable charges unsettled.", "At a charge of −1 the defect can capture a hole from the valence-band top, which frees 2.71 eV. The atoms then move, by 2.7 amu^½ Å in mass-weighted distance, and give 0.54 eV to phonons, so the emission peaks at 2.17 eV. Of that relaxation, 0.09 eV is the correction for the cell's size, mostly for the ions' polarisation beyond it. The motion and its forces are only those within the cell. By the forces that set off that motion, the phonons' mean energy is 106 meV. That makes the band 0.56 eV wide at half its height in the cold, and 0.57 eV at 300 K. The classical barrier to capture and the Huang–Rhys factor are too sensitive to the small forces that were left on the initial structure to be given. Any error in HSE06's gap passes into these energies. Stiff modes rule the phonons' mean energy, and far softer ones the atoms' motion, so a Huang–Rhys factor made from that energy couldn't be trusted. The hole is taken from its band's edge, though by this method it first traps itself in this crystal, by perhaps 0.18 eV, which would lower the zero-phonon line by as much. In our tests in GaN, this method's emission peaks were 0.15 to 0.9 eV too low.", "It didn't settle on every site, so a lower one may have been missed.", "This method gives each carrier all of its band edge's move from r²SCAN to HSE06, or none of it, though a carrier may really take a part. Carriers that several atoms near the defect share are given none, which may leave the calculated state too low at a charge of +1. So the energy at a charge of +1 turns on that, and isn't settled.", "These numbers aren't settled, and are only for information. The charges that came out stable are 0 and −1. With the Fermi level at the valence-band top, the formation energy came out at 2.32 eV at a charge of +1.", "No growth is in equilibrium with so unstable a crystal. Its own atoms' chemical potentials are on average 0.32 eV higher than those that are used, and one element's may be many times that, which would shift the formation energies, but not the levels.", "HSE06 often makes so wide a gap too narrow, by a few tenths of an eV or, in the widest, by over 2 eV, so levels may lie further from one edge or both than is given, and one just inside the true gap may be missed. The edges' error also passes into the formation energies of charged states, and of those with a shallow or localised carrier.", "The remaining notes are on the crystal's structure and ground state.", "Its volume ends 6% smaller than in the measured structure from which it began. The calculation leaves out thermal and zero-point expansion."]}, "run_times": {"this_property": ["Our DFT code, r²SCAN single point, 2 runs (68 atoms): 25 s (18 k-points) and 53 s (63 k-points) on 16 vCPUs (Intel Xeon).", "Our DFT code, r²SCAN single point with band energies, 3 runs (68 atoms): from 22 s (18 k-points, bands at 12 k-points) to 48 s (18 k-points, bands at 52 k-points) on 16 vCPUs (Intel Xeon), summing to 98 s.", "Our DFT code, HSE06 single point with band energies (68 atoms, 18 k-points, bands at 1 k-point): 4.3 min on 32 vCPUs (Intel Xeon).", "Our DFT code, r²SCAN DFPT Γ-point phonons, permittivity and Born charges with their ground state (68 atoms, 30 k-points, further k-points of its own for the field's response): 17 min on 16 vCPUs (Intel Xeon).", "pydefect, finite-size charge corrections, 11 runs: 2 to 5 s each on 4 vCPUs (AMD EPYC), summing to 35 s.", "Our DFT code, r²SCAN+rVV10 relaxation of a supercell's atoms, to compare its spins, 4 runs (135 atoms, 1 k-point): from 1.9 min (4 steps) to 13 min (spin-polarised, 6 steps) on 4 vCPUs (Intel Xeon), summing to 27 min.", "Its runs, timed or not, include those on the perfect crystal, and any on an element, but not those behind its hull of competing phases."]}}